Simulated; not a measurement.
{"formula": "BiRh3Te5", "space_group": "P2/m", "property": "relaxed structure and formation energy", "method": {"name": "r²SCAN", "program": "our DFT code", "known_error": "On compounds other than oxides and halides in our tests, it missed measured formation enthalpies by 0.06 eV per atom and volumes by 1.6% on average. Its competing phases and elements may have used any of our builds. Put on one zero, their energies agreed within 0.13 meV per atom in nine of ten, but about one magnetic run in fifty ended in another state."}, "notes": ["A learned potential took the relaxation's first steps, and DFT finished it. No distortion of lower symmetry was looked for, except any that an order of spins or orbitals brings, so the crystal may be unstable against one.", "The values with spin–orbit coupling rest on a further run, with no atom moved. All the others leave it out. In our tests on six compounds, our DFT code and VASP differed by 0.01 eV per atom on average in the coupling's effect on the formation energy.", "The hull is built from a list of measured and predicted phases of these elements, in the same method. Most of those were relaxed by a learned potential and then loosely by DFT, which in a few left the potential's cell as it was.", "In our tests the cohesive energies of 22 transition metals missed by 0.4 eV per atom on average, and a compound carries its elements' errors in proportion.", "Without spin–orbit coupling, which lowers free atoms of Tl, Pb, Bi and Po, the cohesive energy is too high.", "The states at the Fermi level are averaged over about 0.1 eV.", "A label such as Rh1 counts that element's sites, in the structure's order.", "The formation energy is relative to rhombohedral Bi, fcc Rh and trigonal Te.", "Our list of phases has no other structure of this formula, so none was compared."], "values": {"formation_energy_eV_per_atom": -0.431, "energy_above_hull_meV_per_atom": 21, "cohesive_energy_eV_per_atom": 3.76, "band_gap_eV": 0.0, "states_at_fermi_level_per_eV_per_atom": 0.55, "unenhanced_sommerfeld_coefficient_mJ_per_K2_per_mol_of_atoms": 1.31, "density_g_per_cm3": 8.78, "volume_Å3_per_atom": 24.27, "magnetic_order": "none", "formation_energy_with_spin_orbit_eV_per_atom": -0.413, "band_gap_with_spin_orbit_eV": 0.0, "states_at_fermi_level_with_spin_orbit_per_eV_per_atom": 0.58, "dimensions_of_bonding": 3, "is_polar": false, "nearest_neighbours_Å": {"Rh–Te": 2.63, "Bi–Rh": 2.74}, "neighbours": {"Bi": "3 Rh (2 at 2.74 and 1 at 2.76 Å) and 1 Te at 2.96 Å [1 more Te at 3.55 Å]", "Rh1 and Rh2": "6 Te at 2.66 to 2.69 Å [RhTe₆ octahedron, angles 81 to 99°]", "Rh3": "5 Te (1 at 2.66 and 4 at 2.68 Å) and 1 Bi at 2.76 Å", "Rh4": "4 Te (1 at 2.63, 1 at 2.64 and 2 at 2.69 Å) and 2 Bi at 2.74 Å [RhTe₄, with angles of 89, 93, 99 and 177°]", "Te1": "3 Rh (1 at 2.66 and 2 at 2.69 Å) and 1 Bi at 2.96 Å", "Te2, Te3, Te4 and Te5": "3 Rh at 2.63 to 2.69 Å and 1 Te at 2.95 to 3.02 Å"}, "lowest_mixture_of_other_formulas": [{"formula": "RhTe2", "space_group": "C2/m", "share_of_atoms": 0.667, "formation_energy_eV_per_atom": -0.469, "structure_is_by_analogy": true}, {"formula": "BiRhTe", "space_group": "P2_13", "share_of_atoms": 0.333, "formation_energy_eV_per_atom": -0.419, "structure_is_from": "the Materials Project"}], "energy_above_that_mixture_meV_per_atom": 21}, "structure": {"cell": {"a": 5.473, "b": 4.101, "c": 19.47, "beta": 91.26}, "sites": [["Bi", "2m", 0.2274, 0, 0.2115], ["Rh", "1a", 0, 0, 0], ["Rh", "1h", 0.5, 0.5, 0.5], ["Rh", "2m", 0.008, 0, 0.6644], ["Rh", "2n", 0.49, 0.5, 0.8354], ["Te", "2m", 0.2147, 0, 0.8786], ["Te", "2m", 0.224, 0, 0.5435], ["Te", "2n", 0.2751, 0.5, 0.3768], ["Te", "2n", 0.2797, 0.5, 0.7118], ["Te", "2n", 0.2805, 0.5, 0.0446]], "relaxed_in": "r²SCAN", "before_relaxation": {"source": "a guess, made by putting other elements into another crystal's structure, and relaxing or resizing it with learned potentials", "space_group": "P2/m", "cell": {"a": 5.456, "b": 4.09, "c": 19.537, "beta": 91.5}, "sites": [["Bi", "2m", 0.2244, 0, 0.2109], ["Rh", "1a", 0, 0, 0], ["Rh", "1h", 0.5, 0.5, 0.5], ["Rh", "2m", 0.0073, 0, 0.6648], ["Rh", "2n", 0.4923, 0.5, 0.8358], ["Te", "2m", 0.2139, 0, 0.879], ["Te", "2m", 0.2248, 0, 0.5438], ["Te", "2n", 0.2747, 0.5, 0.3771], ["Te", "2n", 0.2782, 0.5, 0.7128], ["Te", "2n", 0.2806, 0.5, 0.0442]]}}, "notes_on_the_results": {"notes": ["Through their 6 Te, Rh1 and Rh2 each share edges with 2 Rh, and corners with 8 Rh (Rh–Te–Rh 121 to 123°). Through its 5 Te, Rh3 shares edges with 2 Rh, and corners with 6 Rh (Rh–Te–Rh 121 to 123°). Through its 4 Te, Rh4 shares corners with 8 Rh (Rh–Te–Rh 99 to 123°). That count leaves out Bi.", "The RhTe₂ in the mixture lies 37 meV per atom below a measured form, which is in space group Pa-3 (COD 4124648).", "The relaxed crystal is itself among the listed phases, one built by analogy with a form of Rh₃SnTe₅.", "No lower state came from starting with parallel or opposed spins."]}, "run_times": {"relaxation_and_ground_state": ["The learned potential PET-MAD, first guess at the structure, which DFT may not use (18 atoms): 13 s on 4 vCPUs (AMD EPYC).", "Our DFT code, r²SCAN single point (18 atoms, 24 k-points, spin-polarised): 53 s on 4 vCPUs (Intel Xeon).", "Our DFT code, r²SCAN single point, 13 runs: from 15 s (18 atoms, 98 k-points, light settings) to 40 s (18 atoms, 84 k-points, spin-polarised, light settings) on 16 vCPUs, summing to 5.7 min.", "Our DFT code, r²SCAN relaxation (18 atoms, 96 k-points, 5 steps): 36 s on 16 vCPUs (Intel Xeon).", "Our DFT code, r²SCAN single point with band energies (18 atoms, 96 k-points, bands at 144 k-points): 63 s on 16 vCPUs (Intel Xeon).", "Our DFT code, r²SCAN single point with density of states (18 atoms, 50 k-points, 400-point k-mesh for the density of states): 31 s on 16 vCPUs (Intel Xeon).", "Our DFT code, r²SCAN+SOC single point with density of states (18 atoms, 50 k-points, 400-point k-mesh for the density of states): 91 s on 16 vCPUs (Intel Xeon).", "Together these used 2.6 vCPU-hours."]}}